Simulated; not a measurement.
{"formula": "BaMgSiO4", "space_group": "P6_3", "property": "surface energy and band edges", "of": {"face": "(1 0 -1 0)", "termination": "O, with 2 O at 0.78 Å beneath it as cut"}, "method": {"name": "r²SCAN on a slab", "program": "dft"}, "notes": ["The cut isn't flat, but goes round some atoms.", "The cut breaks 12.5 Ba–O (2.71 to 3.11 Å) and 5.0 Mg–O (1.94 Å) bonds per nm², for the two new faces together.", "The slab is bare and stoichiometric. A learned potential (PET-OMat) chose its cut and starting positions, from which r²SCAN relaxed it, with its middle held.", "The remaining notes are on the crystal's structure and ground state.", "The gap in r²SCAN is typically 20 to 30% too narrow, by our tests."], "caution": "Some of these results are doubtful; see the notes after them.", "structure": {"cell": {"a": 9.128, "c": 8.757}, "sites": [["Ba", "2a", 0, 0, 0], ["Ba", "2b", "1/3", "2/3", 0.0172], ["Ba", "2b", "1/3", "2/3", 0.5247], ["Mg", "6c", 0.0124, 0.3317, 0.2132], ["Si", "6c", 0.0116, 0.3398, 0.8179], ["O", "6c", 0.0619, 0.3498, 0.9982], ["O", "6c", 0.0908, 0.236, 0.7326], ["O", "6c", 0.0939, 0.5343, 0.7568], ["O", "6c", 0.194, 0.7632, 0.3005]], "relaxed_in": "r²SCAN", "starting_structure": "a calculated one from the Materials Project", "slab": {"atoms": 126, "thickness_A": 23.7, "surface_cell": {"a": 8.76, "b": 9.13, "gamma": 90.0}}}, "values": {"surface_energy_J_per_m2": null, "ionisation_energy_eV": null, "electron_affinity_eV": null}, "ground_state": {"method": "r²SCAN", "program": "dft", "energy_above_hull_meV_per_atom": 22, "magnetic_order": "none"}, "notes_on_the_results": {"notes": ["Those differ slightly, which adds to the error of any difference between the runs, and can by itself fail a check.", "More than 3.5 Å below the face, neighbouring atoms move 0.5 Å against each other as the slab relaxes, so it may no longer be a piece of this crystal. So its figures are unreliable, and none is given as a value."], "on_the_method": {"known_error": "None applies, since it gives no value."}}, "run_times": {"this_property": ["The learned potential PET-OMat, first guess at the structure, which DFT may not use (42 atoms): 13 s on 4 vCPUs (AMD EPYC).", "The learned potential PET-OMat, screening and relaxations of candidate slabs, 6 runs: from 2.2 min (at most 128 atoms, 1 face) to 9.5 min (at most 128 atoms, 7 faces) on 16 vCPUs, summing to 31 min.", "r²SCAN single point, 2 runs (126 atoms, cell with vacuum): 5.7 min (9 k-points) and 9.6 min (36 k-points) on 16 vCPUs (Intel Xeon).", "r²SCAN single point, 5 runs (42 atoms): from 31 s (24 k-points) to 59 s (30 k-points) on 4 vCPUs (Intel Xeon), summing to 3.7 min.", "r²SCAN single point, 15 runs: from 44 s (126 atoms, 9 k-points, cell with vacuum) to 24 min (210 atoms, 25 k-points, cell with vacuum) on 16 vCPUs, summing to 91 min.", "r²SCAN relaxation in a fixed cell, 4 runs (4 k-points, cell with vacuum): from 25 s (84 atoms, 7 steps) to 5.0 min (210 atoms, 8 steps) on 16 vCPUs, summing to 7.8 min.", "r²SCAN single point with band energies, 2 runs (bands at 14 k-points, cell with vacuum): 1.8 min (126 atoms, 9 k-points) and 5.3 min (210 atoms, 6 k-points) on 16 vCPUs (AMD EPYC).", "r²SCAN single point with band energies, 2 runs (42 atoms, bands at 1 k-point): 15 s (12 k-points) and 57 s (3×3×3 k-mesh) on 4 vCPUs (Intel Xeon).", "HSE06 single point with band energies (42 atoms, 12 k-points, bands at 1 k-point): 2.0 min on 16 vCPUs (Intel Xeon).", "Together these used 41 vCPU-hours.", "These runs were for 7 cuts of its faces together."]}}